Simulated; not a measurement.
{"formula": "SrB4O7", "space_group": "Pmn2_1", "property": "Seebeck coefficient against doping and temperature", "of": {"carriers": "electrons"}, "method": {"name": "Boltzmann equation at a constant relaxation time, on r²SCAN's bands with spin–orbit coupling", "program": "The DFT code and BoltzTraP2 26.3.1", "known_error": "In our only tests with gaps over 1 eV in r²SCAN, on three oxides and TiCoSb, whose gaps reach 2.2 eV, it fell short of all 14 measured coefficients, typically by a third. Our checks add no k-points between the lines that a note describes, so a value can occasionally be off by several times what they show, above all where many bands cross near an edge, as in a supercell."}, "notes": ["Each mass is that of one parabolic band with as many electrons and the same conductivity or Seebeck coefficient.", "The values without an axis are for grains of all orientations side by side.", "While one sign of carrier conducts, the coefficient depends on how the relaxation time changes with energy, and not on its length. The second set of values has scattering in proportion to the density of states, which in doped crystals missed measurements by more, nearly always falling short, and sometimes had the wrong sign.", "Doping only moves the Fermi level in the static crystal's bands, which is crude at 10²¹ per cm³. Phonon drag and polarons are left out, and whether the crystal can be so doped or so heated isn't calculated.", "The remaining notes are on the crystal's structure and ground state.", "The gap in r²SCAN is typically 20 to 30% too narrow, by our tests."], "caution": "Some of these results are doubtful; see the notes after them.", "values": {"net_doping_per_cm3": [1e+18, 1e+19, 1e+20, 1e+21], "seebeck_coefficient_microvolt_per_K": {"300 K": [-534, -338, -158, -48], "600 K": [-638, -440, -250, -104], "900 K": [-708, -510, -316, -151]}, "seebeck_coefficient_with_scattering_by_density_of_states_microvolt_per_K": {"300 K": [-477, -281, -105, -2], "600 K": [-567, -369, -178, -28], "900 K": [-625, -427, -232, -63]}, "seebeck_coefficient_by_axis_microvolt_per_K": {"a": {"300 K": [-538, -342, -162, null], "600 K": [-634, -436, -244, -81], "900 K": [-691, -493, -297, -123]}, "b": {"300 K": [-526, -330, -151, -64], "600 K": [-641, -444, -256, -129], "900 K": [-728, -530, -337, -179]}, "c": {"300 K": [-536, -339, -159, -52], "600 K": [-641, -443, -253, -110], "900 K": [-714, -516, -322, -159]}}, "conductivity_over_relaxation_time_1e18_per_ohm_m_s": {"300 K": [0.019, 0.19, 1.8, 12], "600 K": [0.016, 0.16, 1.5, 11], "900 K": [0.013, 0.13, 1.2, 9.9]}, "conductivity_over_relaxation_time_by_axis_1e18_per_ohm_m_s": {"a": {"300 K": [0.023, 0.23, 2.2, null], "600 K": [0.019, 0.19, 1.9, 13], "900 K": [0.015, 0.15, 1.4, 11]}, "b": {"300 K": [0.013, 0.13, 1.2, 8.1], "600 K": [0.011, 0.1, 1.0, 8.1], "900 K": [0.0089, 0.089, 0.87, 7.7]}, "c": {"300 K": [0.02, 0.2, 1.9, 14], "600 K": [0.017, 0.17, 1.6, 13], "900 K": [0.014, 0.14, 1.4, 11]}}, "fermi_level_above_the_conduction_band_bottom_eV": {"300 K": [-0.1, -0.03, 0.04, 0.2], "600 K": [-0.25, -0.13, -0.01, 0.18], "900 K": [-0.45, -0.27, -0.08, 0.14]}, "conductivity_mass_in_electron_masses": {"300 K": [1.5, 1.5, 1.6, 2.3], "600 K": [1.8, 1.8, 1.9, 2.5], "900 K": [2.2, 2.2, 2.3, 2.8]}, "seebeck_mass_in_electron_masses": {"300 K": [1.4, 1.4, 1.4, 1.6], "600 K": [1.5, 1.5, 1.6, 1.9], "900 K": [1.8, 1.8, 1.8, 2.1]}, "highest_power_factor_over_relaxation_time_1e10_W_per_m_K2_s": {"300 K": null, "600 K": 12, "900 K": 23}, "doping_at_that_power_factor_per_cm3": {"300 K": null, "600 K": 5e+20, "900 K": 1e+21}, "seebeck_coefficient_at_that_power_factor_microvolt_per_K": {"300 K": null, "600 K": -136, "900 K": -151}, "gap_of_these_bands_eV": 8.01}, "structure": {"cell": {"a": 10.719, "b": 4.429, "c": 4.238}, "sites": [["Sr", "2a", 0, 0.2117, 0], ["B", "4b", 0.1217, 0.674, 0.4707], ["B", "4b", 0.249, 0.8218, 0.9954], ["O", "2a", 0, 0.7722, 0.5766], ["O", "4b", 0.1355, 0.7266, 0.1346], ["O", "4b", 0.1414, 0.357, 0.5421], ["O", "4b", 0.2223, 0.868, 0.6383]], "relaxed_in": "r²SCAN", "starting_structure": "a measured one from the Crystallography Open Database"}, "ground_state": {"method": "r²SCAN", "program": "dft", "energy_above_hull_meV_per_atom": 0, "magnetic_order": "none"}, "notes_on_the_results": {"notes": ["The bands have a gap of 8.01 eV, against a gap of 8.01 eV without spin–orbit coupling.", "Within 0.3 eV of their bottom, the conduction bands have minima at Γ (one valley) and at the zone-boundary point k = (0.5, 0, 0) (one valley, with one spin, 0.27 eV higher). Here k is in the reciprocal axes of the conventional cell. Valleys with a barrier of under 15 meV between them count as one. Where the coupling parts the spins, a valley that is named for a point may lie beside it. Where two bands cross, the interpolation can make the crossing look like a valley.", "The sums count the calculated bands' states within 1.2 eV of the band edges, with BoltzTraP2's limit on the Fermi function's argument (fd._FD_XMAX) set to 60. For the second set, our script finds the mean squared velocity at each energy in bins of 0.005 meV, on up to eight randomly shifted k-meshes.", "BoltzTraP2 interpolated the bands from 693 k-points that symmetry leaves distinct, and misses further points near the edges by about 1 meV. The crystal's lattice planes lie up to 10.7 Å apart, so each k-point near a band edge was put on a line of 16 across the zone, at right angles to those planes. As a check, the sums were repeated with lines of half as many, and with a Fourier series that is smoother from one line to the next, each time with other random shifts. That changes the given tables of Seebeck coefficients and conductivities by 5% or less, with a coefficient's size taken as at least 86 μV/K and at most 500. Any that it changes by over 5%, or doesn't give, is null, as is an axis's coefficient wherever its conductivity is. So is any mass or power factor that rests on one, or itself changes by over 10%, or whose best doping isn't settled.", "The highest power factor is sought among the dopings of 10¹⁷ to 10²¹ per cm³ that give the coefficient the carriers' own sign, and leave the Fermi level within 0.5 eV of the gap. At 900 K it is still rising at one of those limits."]}, "run_times": {"this_property": ["r²SCAN+SOC single point with band energies, 6 runs (24 atoms, 60 k-points): from 21 s (bands at 11 k-points) to 2.3 min (bands at 181 k-points) on 16 vCPUs, summing to 9.4 min.", "BoltzTraP2, band interpolation and Boltzmann transport, 3 runs (24 atoms, 32 bands): from 84 s (382 irreducible k-points) to 1.8 min (693 irreducible k-points) on 4 vCPUs (AMD EPYC), summing to 4.8 min.", "BoltzTraP2, band interpolation and search for valleys (24 atoms, 32 bands, 157 irreducible k-points): 2 s on 4 vCPUs (Intel Xeon).", "Together these used 2.8 vCPU-hours."]}}